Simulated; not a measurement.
{"formula": "Bi3O4Cl", "space_group": "C2/c", "property": "relaxed structure and formation energy", "method": {"name": "r²SCAN", "program": "dft", "known_error": "On oxides and halides in our tests, it missed measured formation enthalpies by 0.07 eV per atom and volumes by 1% on average. Its competing phases and elements may have used any of our builds. Put on one zero, their energies agreed within 0.13 meV per atom in nine of ten, but about one magnetic run in fifty ended in another state."}, "notes": ["A learned potential took the relaxation's first steps, and DFT finished it. No distortion of lower symmetry was looked for, except any that an order of spins or orbitals brings, so the crystal may be unstable against one.", "The values with spin–orbit coupling rest on a further run, with no atom moved. All the others leave it out. In our tests on four compounds of Pb, formation energies lay 0.12 eV per atom below measured enthalpies on average without the coupling, and 0.03 below with it.", "The hull is built from a list of measured and predicted phases of these elements, in the same method. Most of those were relaxed by a learned potential and then loosely by DFT, which in a few left the potential's cell as it was.", "Without spin–orbit coupling, which lowers free atoms of Tl, Pb, Bi and Po, the cohesive energy is too high.", "A label such as Bi1 counts that element's sites, in the structure's order.", "The formation energy is relative to rhombohedral Bi, O₂ molecules and Cl₂ molecules.", "With spin–orbit coupling a gap in r²SCAN is usually too narrow, so it needn't be nearer the real one than the gap without."], "structure": {"cell": {"a": 19.452, "b": 5.692, "c": 5.73, "beta": 105.69}, "sites": [["Bi", "4e", 0, 0.704, 0.25], ["Bi", "8f", 0.1455, 0.2051, 0.4365], ["O", "8f", 0.0648, 0.4312, 0.4829], ["O", "8f", 0.0927, 0.039, 0.1082], ["Cl", "4c", 0.25, 0.25, 0]], "relaxed_in": "r²SCAN", "before_relaxation": {"source": "a measured one from the Crystallography Open Database", "space_group": "C2/c", "cell": {"a": 19.281, "b": 5.648, "c": 5.695, "beta": 105.65}, "sites": [["Bi", "4e", 0, 0.7075, 0.25], ["Bi", "8f", 0.1466, 0.2078, 0.4332], ["O", "8f", 0.0651, 0.4337, 0.4794], ["O", "8f", 0.0931, 0.0381, 0.1074], ["Cl", "4c", 0.25, 0.25, 0]]}}, "values": {"formation_energy_eV_per_atom": -1.351, "energy_above_hull_meV_per_atom": 2, "cohesive_energy_eV_per_atom": 3.79, "band_gap_eV": 3.0, "gap_is_direct": false, "least_direct_gap_eV": 3.08, "density_g_per_cm3": 7.9, "volume_Å3_per_atom": 19.09, "magnetic_order": "none", "formation_energy_with_spin_orbit_eV_per_atom": -1.19, "band_gap_with_spin_orbit_eV": 2.75, "least_direct_gap_with_spin_orbit_eV": 2.8, "dimensions_of_bonding": 3, "is_polar": false, "nearest_neighbours_Å": {"Bi–O": 2.1, "Bi–Cl": 3.25}, "neighbours": {"Bi1": "8 O (4 at 2.21 to 2.36 and 4 at 2.76 to 2.89 Å)", "Bi2": "3 O (1 at 2.10, 1 at 2.11 and 1 at 2.12 Å) and 4 Cl at 3.25 to 3.67 Å [BiO₃ trigonal pyramid; 1 more O at 3.36 Å]", "O1": "3 Bi (1 at 2.10, 1 at 2.21 and 1 at 2.36 Å)", "O2": "4 Bi (2 at 2.11 to 2.12 and 2 at 2.76 to 2.89 Å, the nearest two 122° apart)", "Cl": "8 Bi at 3.25 to 3.67 Å"}, "shortest_distances_of_other_pairs_Å": {"Bi–Bi": 3.69}, "lowest_mixture_of_other_formulas": [{"formula": "Bi24O31Cl10", "space_group": "P2/c", "share_of_atoms": 0.812, "formation_energy_eV_per_atom": -1.369, "structure_is_from": "the Materials Project"}, {"formula": "Bi2O3", "space_group": "P2_1/c", "share_of_atoms": 0.188, "formation_energy_eV_per_atom": -1.284, "structure_is_from": "the Materials Project"}], "energy_above_that_mixture_meV_per_atom": 2}, "measured": ["Measured at an unlisted temperature: a = 19.281 Å, b = 5.648 Å, c = 5.695 Å and β = 105.65° (Zeitschrift für Kristallographie - New Crystal Structures 213, 695, 1998; COD 8101670). The relaxed volume is 2.3% larger. In the measured cell, the relaxed fractional coordinates put every atom within 0.04 Å of its measured place.", "The measured optical gap is 2.79 eV, at an unstated temperature, on a powder, taken here to be of the form with space group C2/c (Lin et al., Journal of Physical Chemistry B, 2006).", "Measured: band gap 3.16 eV (powder, optical absorption edge).", "Measured: volume 18.66 Å³/atom (293 K, diffraction)."], "notes_on_the_results": {"notes": ["Through its 8 O, Bi1 shares edges with 8 Bi, and corners with 4 Bi. Through its 3 O and 4 Cl, Bi2 shares faces with 3 Bi, edges with 8 Bi, and corners with 10 Bi.", "Another structure of this formula, one built by analogy in space group P2/c, lies 1 meV per atom above the crystal, which counts as a tie, and has nearly the same volume.", "The relaxed crystal is itself among the listed phases, one from the Materials Project, and the Materials Project or the COD lists a sample in its space group.", "No moments survive from a start with parallel spins.", "The band gap is indirect, from the zone-boundary point k = (0.5, 0.5, 0) to the zone-boundary point k = (1, 0, 0). The least direct gap lies at the zone-boundary point k = (1, 0, 0). Here k is in the reciprocal axes of the conventional cell.", "Without spin–orbit coupling, a wide gap in r²SCAN of an oxide of Bi is typically within about 10% of the measured edge of absorption."]}, "run_times": {"relaxation_and_ground_state": ["r²SCAN single point, 2 runs (16 atoms): 6 s (20 k-points) and 10 s (36 k-points, spin-polarised) on 4 vCPUs.", "r²SCAN relaxation, 2 runs (16 atoms): 17 s (128 k-points, 2 steps) and 24 s (36 k-points, 8 steps) on 4 vCPUs (Intel Xeon 6975P-C).", "r²SCAN single point with band energies, 3 runs (16 atoms, 36 k-points): from 11 s (bands at 15 k-points) to 20 s (bands at 85 k-points) on 4 vCPUs, summing to 47 s.", "r²SCAN+SOC single point with band energies (16 atoms, 20 k-points, bands at 11 k-points): 32 s on 4 vCPUs (Intel Xeon 6975P-C).", "r²SCAN+SOC single point with band energies (16 atoms, 20 k-points, with a search for the band edges over many further k-points): 3 s on one H100 GPU.", "Together these used 9.1 vCPU-minutes and 3 s of an H100."]}}